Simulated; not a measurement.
{"formula": "AgIr2O6", "space_group": "P-31m", "property": "magnetic moments under pressure", "method": {"name": "r²SCAN, from cells of slightly less and more volume with the shape and atoms relaxed, at 0 K", "program": "dft", "known_error": "In our tests of r²SCAN on three strongly magnetic metals, the net moment's fall with pressure was within 12% of the measured one in two of them, but three times too small in YFe₂, and in 29 crystals whose d ln m/d ln V was 1 or more, another meta-GGA found no magnetic order in half, and typically differed by a factor of two in the rest."}, "notes": ["The values leave out spin–orbit coupling.", "The remaining notes are on the crystal's structure and ground state.", "Without a U, r²SCAN can turn an insulating oxide or halide with moments into a metal.", "The magnetic orders were compared without spin–orbit coupling, which is strong on Ir, and can change which is lowest.", "r²SCAN can give a metal moments that are too large, or that the real one lacks, and can choose the wrong order."], "caution": "The crystal's structure or ground state is in some doubt; see the notes after the results.", "structure": {"cell": {"a": 5.226, "c": 4.605}, "sites": [["Ag", "1a", 0, 0, 0], ["Ir", "2d", "1/3", "2/3", 0.5], ["O", "6k", 0.3734, 0, 0.2745]], "relaxed_in": "r²SCAN", "starting_structure": "a calculated one from the Alexandria database"}, "values": {"log_moment_slope_with_log_volume": 0.22, "hydrostatic_bulk_modulus_GPa": 77.8}, "ground_state": {"method": "r²SCAN", "program": "dft", "energy_above_hull_meV_per_atom": 54, "magnetic_order": "antiferromagnetic"}, "notes_on_the_results": {"notes": ["With 2% less and more volume (steps of 0.02 in ln V), and the shape and atoms relaxed, in the same magnetic order, the pressure changes by +1.69 and −1.43 GPa, which is a bulk modulus of 77.8 GPa. Each 1% of volume changes a by 0.09% and c by 0.82%.", "The integral of the spin density's size, which is 0.29 μB per atom, changes by −0.59% when squeezed and by +0.27% when stretched, so d ln m/d ln V is 0.22.", "The remaining notes are on the crystal's structure and ground state.", "In its magnetic order, a distortion strains the crystal by up to 1.2% and shifts atoms by up to 0.01 Å, which is averaged out in the structure that is given.", "Spin–orbit coupling takes the ground state's largest spin moment from 0.53 to 0.37 μB."]}, "run_times": {"this_property": ["r²SCAN relaxation in a fixed cell, 9 runs (18 atoms, 392 k-points, spin-polarised): from 33 s (2 steps) to 88 s (4 steps) on 16 vCPUs (AMD EPYC), summing to 9.3 min."]}}